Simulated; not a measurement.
{"series": "Rh(CH2CHCH)* → Rh* + CH2CHCH* on RhAl(110)", "what_changes": "the layer that covers the face", "about": "These values are gathered from the members' own records, and the series may have further members that aren't given here. A pair of members is compared in the methods that have both. The methods disagree on it if two put it in opposite orders, each by more than any stated margin, and it's otherwise too close to tell if one is within that margin. Signs are counted likewise. A percentage is null where the mean size is within the margin. Agreement between methods doesn't show that they're right.", "quantities": [{"quantity": "the top above the reactants, in eV", "methods_and_checks": ["Plane-wave PAW DFT. rev-vdW-DF2 made the structures and vibrations, from starts that learned potentials proposed, and r²SCAN+rVV10, optB88-vdW and RPBE are single points on those structures. optB88-vdW is close kin to rev-vdW-DF2, so their agreement shows little. RPBE has no dispersion, so it binds large fragments too weakly, to the slab and to each other. A star marks what is adsorbed. Energies are electronic, with no zero-point energy unless they say so. PET-MAD ran with D3 dispersion. A covered cell keeps its whole layer, and no barrier to getting through that is counted. Against 15 barriers of small molecules on Ru, Rh, Ir and NiAl, derived from measurements (three are those of functionals that match molecular beams, one of them RPBE), the mean absolute error was 0.41 eV (46% of the mean size) in rev-vdW-DF2, 0.50 (55%) in r²SCAN+rVV10, 0.35 (39%) in optB88-vdW and 0.16 (18%) in RPBE. On average rev-vdW-DF2 put the 7 from the gas 0.56 eV (77%) too low, the 5 splittings on the surface 0.29 eV (31%) too low and the 3 recombinations 0.28 eV (22%) too high. In rev-vdW-DF2, 29 differences between them of over 0.2 eV (0.87 on average) were 58% off, and 86% had the right sign. So rev-vdW-DF2 missed our pass mark (0.2 eV and 25%, with differences under 50% off and 85% right in sign). RPBE met it. Trends between faces are barely tested. No measured case had a halogen, a precursor or a large ligand, or was on Mo or a silicide. That check is of clean faces. Among spectators only two values were checked, water's binding among O on Ru and CO's barrier to burning among O on Rh (with 0.44 of a layer, against the measured 0.5), and the mean absolute error was 0.18 eV (20% of the mean size) in rev-vdW-DF2, 0.33 (37%) in r²SCAN+rVV10, 0.18 (21%) in optB88-vdW and 0.27 (30%) in RPBE. These are too few for a pass."], "members": [{"member": "none", "rev-vdW-DF2": 0.94, "r²SCAN+rVV10": 0.96, "optB88-vdW": 0.87, "RPBE": 0.9}, {"member": "Al*, 12 in the cell, or 11.9 a nm²", "note": "Its own record lists doubts.", "rev-vdW-DF2": 0.48, "r²SCAN+rVV10": 0.57, "optB88-vdW": 0.37, "RPBE": 0.34}], "agreement": {"margin": 0.05, "all methods but RPBE": {"on_each_member's_sign": {"agree": 2, "disagree": 0}, "on_each_pair's_order": {"agree": 1, "disagree": 0}}, "all methods": {"on_each_member's_sign": {"agree": 2, "disagree": 0}, "on_each_pair's_order": {"agree": 1, "disagree": 0}}, "r²SCAN+rVV10 against rev-vdW-DF2": {"on_each_member's_sign": {"agree": 2, "disagree": 0}, "on_each_pair's_order": {"agree": 1, "disagree": 0}, "mean_difference": 0.055, "mean_absolute_difference_as_percent_of_the_mean_size": 7.7, "mean_absolute_difference_in_changes_between_members_as_percent_of_their_mean_size": 15.2}, "optB88-vdW against rev-vdW-DF2": {"on_each_member's_sign": {"agree": 2, "disagree": 0}, "on_each_pair's_order": {"agree": 1, "disagree": 0}, "mean_difference": -0.09, "mean_absolute_difference_as_percent_of_the_mean_size": 12.7, "mean_absolute_difference_in_changes_between_members_as_percent_of_their_mean_size": 8.7}, "RPBE against rev-vdW-DF2": {"on_each_member's_sign": {"agree": 2, "disagree": 0}, "on_each_pair's_order": {"agree": 1, "disagree": 0}, "mean_difference": -0.09, "mean_absolute_difference_as_percent_of_the_mean_size": 12.7, "mean_absolute_difference_in_changes_between_members_as_percent_of_their_mean_size": 21.7}}}]}